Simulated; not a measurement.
{"reaction": "Zn(iPr)Cl → ZnHCl + propene", "what": "β-Hydride elimination from iPr in chloro(isopropyl)zinc, in the gas", "ligands": {"iPr": "isopropyl"}, "about": "Each species is calculated as one uncharged molecule in vacuum, in its lowest form found, whatever its form in a real solid, liquid or vapour. Molecules are chosen to fill series, and some have never been made.", "series": ["β-Hydride elimination from X in ZnClX, in the gas", "β-Hydride elimination from iPr in Zn(iPr)Z, in the gas"], "method": {"program": "The DFT code, in Gaussian basis sets, with all electrons and scalar relativity (X2C).", "structures": "Shapes, conformers and spins were searched with the learned potential OrbMol-v2. The lowest few of each spin were then relaxed in PBE0-D3(BJ), which also gave the harmonic vibrations. That used x2c-TZVPPall on C and H, and the energies' basis on other atoms.", "energies": "Single points on those structures, each with a search for lower electronic states, in x2c-TZVPPall (quadruple zeta from K on) with added diffuse functions, and with no counterpoise correction. Open shells are unrestricted, and so is a singlet where that lowers it. Each species has the spin that is lowest in ωB97M-V, which is the main method. ωB97M(2) is a double hybrid.", "CCSD(T)": "On restricted Hartree–Fock orbitals, in x2c-TZVPPall, plus MP2's change on going to x2c-QZVPPall with added diffuse functions. Hf to Hg instead have cc-pwCVTZ-PP and cc-pwCVQZ-PP, with core potentials. The valence is correlated, with any shells just under it, and the rest is frozen. It isn't extrapolated to a complete basis.", "thermal_terms": "An ideal gas at 1 bar, of rigid rotors with PBE0-D3(BJ)'s unscaled harmonic vibrations. The entropy of modes under about 100 cm⁻¹ is damped by Grimme's formula. Only one conformer counts, so entropies and free energies of floppy molecules are rough. All the methods share these terms, and the spin–orbit shift.", "charges_and_bond_orders": "Intrinsic charges and spin populations come from the DFT code's own form of intrinsic atomic orbitals, and bond orders are Wiberg–Mayer indices in similar orbitals.", "spin_orbit_coupling": "Only degenerate radicals' first-order lowering is counted, from their PBE0 orbitals, or for a free atom from the DFT code's built-in PBE atom."}, "check_against_measurements": "This kind of step is unchecked, as the check had no such case. On 16 measured enthalpies of reductive elimination (of H2, CH4, SiH4 or a halogen, mostly from groups 13 and 14), ωB97M-V is off by a mean of 11 kJ/mol (3.7%), and passes the marks that were set beforehand.", "check_of_the_search": "Of 139 random reactions that were searched again, with 2.5 times the effort and other random starts, 0 of 263 species and 2 of 32 saddles came out over 4 kJ/mol lower. The largest fall in a barrier was 41 kJ/mol (13%). The reaction enthalpies moved by a mean of 0.1 kJ/mol (0.04%). That leaves out 1 whose repeat hadn't ended.", "products_less_reactants": {"enthalpy_at_298_K_kJ_per_mol": {"ωB97M-V": 83.9, "PBE0-D3(BJ)": 98.6, "r²SCAN-D4": 91.0, "ωB97M(2)": 90.8, "CCSD(T)": 96.7}, "agreement": "The 5 values agree on its sign. They span 15 kJ/mol, or 18% of ωB97M-V's.", "its_parts_kJ_per_mol": {"ωB97M-V electronic energy": 99.9, "spin–orbit shift": 0.0, "PBE0-D3(BJ) zero-point energy": -17.8, "heating to 298 K": 1.8}, "PBE0-D3(BJ)_entropy_at_298_K_J_per_mol_K": 150, "ωB97M-V_Gibbs_energy_at_1_bar_kJ_per_mol": {"298 K": 39, "500 K": 7, "700 K": -25}, "D3(BJ)_dispersion's_part_of_PBE0's_value_kJ_per_mol": 8.3}, "barrier": {"path": "One step, in the reactant's spin, in which a hydrogen moves from the ligand's β carbon to the centre, through a four-membered ring. No other mechanism was searched, and one may be faster.", "search": "It's the lowest found in 16 tries with the learned potential OrbMol-v2, refined in PBE0-D3(BJ). It was followed downhill to both sides in PBE0-D3(BJ) too.", "check_against_measurements": "This reaction counts as unchecked, as the check had too few cases like it. A check on 9 measured activation energies (of β-hydride elimination from alkyls of B, Al and Ga, and of the decay of SiH4, Si2H6 and GeH4) missed its marks, as only 5 gave a saddle in PBE0. With ωB97M-V added for such saddles, 9 of the same cases give one, and ωB97M-V is off by a mean of 10 kJ/mol (6.3%), and most on Si2H6, whose saddle lies under its products. Its changes between like molecules are 83% off, and too few are clear for a verdict.", "from_the_separate_reactants_to_the_saddle_without_tunnelling": {"enthalpy_at_298_K_kJ_per_mol": {"ωB97M-V": 216.7, "PBE0-D3(BJ)": 213.3, "r²SCAN-D4": 203.8, "ωB97M(2)": 219.6, "CCSD(T)": 215.6}, "agreement": "The 5 values agree on its sign. They span 16 kJ/mol, or 7% of ωB97M-V's.", "its_parts_kJ_per_mol": {"ωB97M-V electronic energy": 233.0, "spin–orbit shift": 0.0, "PBE0-D3(BJ) zero-point energy": -15.7, "heating to 298 K": -0.6}, "PBE0-D3(BJ)_entropy_at_298_K_J_per_mol_K": 2, "ωB97M-V_Gibbs_energy_at_1_bar_kJ_per_mol": {"298 K": 216, "500 K": 215, "700 K": 214}, "D3(BJ)_dispersion's_part_of_PBE0's_value_kJ_per_mol": -0.9}, "saddle_in_PBE0-D3(BJ)": {"imaginary_wavenumber_cm⁻¹": 899, "breaking": [{"bond": "C–H", "length_Å": 1.652, "order": 0.45}, {"bond": "Zn–C", "length_Å": 2.061, "order": 0.2}], "forming": [{"bond": "Zn–H", "length_Å": 1.671, "order": 0.14}], "moving_hydrogen's_intrinsic_charge_e": -0.37, "centre's_intrinsic_charge_e": 1.45, "atoms_Å": "Zn 0.000 0.000 0.000; C 1.335 1.638 -0.221; C 1.472 0.680 -1.271; C 0.980 1.003 -2.660; H 0.145 1.400 0.901; H 0.887 2.603 -0.430; H 2.070 1.669 0.576; H 2.330 0.021 -1.194; H 0.035 1.554 -2.638; H 1.695 1.621 -3.215; H 0.806 0.099 -3.246; Cl -1.326 -1.608 0.241"}}, "rates": {"method": "Transition-state theory for this one path, with no tunnelling or recrossing. It's capped where the step or its reverse would outrun the collisions of hard spheres 5 Å across. It's the forward rate alone, in the high-pressure limit, so a small molecule at a reactor's pressure can be far slower, and a surface far faster. The rates aren't checked against measurements, and an error of 10 kJ/mol changes one 8-fold at 300 °C. The methods share their entropies, whose error can be tenfold too, and isn't in the spread.", "200 °C": {"log10_of_the_rate_per_s": {"ωB97M-V": -10.8, "PBE0-D3(BJ)": -10.4, "r²SCAN-D4": -9.4, "ωB97M(2)": -11.1, "CCSD(T)": -10.7}, "spread_across_methods_in_powers_of_ten": 1.7, "in_ωB97M-V": {"set_by": "the saddle", "ΔH_kJ_per_mol": 217, "log10_of_the_prefactor_of_exp(−ΔH/RT)_per_s": 13.1}}, "300 °C": {"log10_of_the_rate_per_s": {"ωB97M-V": -6.5, "PBE0-D3(BJ)": -6.2, "r²SCAN-D4": -5.3, "ωB97M(2)": -6.8, "CCSD(T)": -6.4}, "spread_across_methods_in_powers_of_ten": 1.4, "in_ωB97M-V": {"set_by": "the saddle", "ΔH_kJ_per_mol": 217, "log10_of_the_prefactor_of_exp(−ΔH/RT)_per_s": 13.2}}, "400 °C": {"log10_of_the_rate_per_s": {"ωB97M-V": -3.5, "PBE0-D3(BJ)": -3.2, "r²SCAN-D4": -2.5, "ωB97M(2)": -3.7, "CCSD(T)": -3.4}, "spread_across_methods_in_powers_of_ten": 1.2, "in_ωB97M-V": {"set_by": "the saddle", "ΔH_kJ_per_mol": 217, "log10_of_the_prefactor_of_exp(−ΔH/RT)_per_s": 13.3}}}, "species": [{"species": "Zn(iPr)Cl", "name": "chloro(isopropyl)zinc", "formula": "C3H7ClZn", "spin": "singlet", "starts_relaxed": {"by the learned potential": 24, "by DFT, until clearly higher": 1}, "in_PBE0-D3(BJ)": {"bonds_to_the_centre": [{"ligand": "iPr", "count": 1, "distances_Å": {"Zn–C": 1.938}, "bond_order": 0.64, "relaxed_force_constant_N_per_m": 215, "ligand's_intrinsic_charge_e": -0.47}, {"ligand": "Cl", "count": 1, "distances_Å": {"Zn–Cl": 2.097}, "bond_order": 0.41, "relaxed_force_constant_N_per_m": 236, "ligand's_intrinsic_charge_e": -0.73}], "angles_degrees": {"C–Zn–Cl": [180]}, "centre's_charge_e": {"intrinsic": 1.19, "Bader": 0.9}, "dipole_moment_D": 2.81, "highest_filled_level_eV": -7.59, "orbital_gap_eV": 6.9, "zero_point_energy_kJ_per_mol": 247.4, "entropy_at_298_K_J_per_mol_K": 359, "strongest_harmonic_infrared_bands_[cm⁻¹,km/mol]": [[404, 45], [552, 23], [3017, 92], [3084, 49], [3113, 50]], "atoms_Å": "Zn 0.000 0.000 0.000; C 1.696 2.303 0.308; C 1.480 1.098 -0.601; C 1.323 1.523 -2.057; H 1.872 2.020 1.348; H 0.839 2.982 0.292; H 2.566 2.881 -0.025; H 2.359 0.447 -0.525; H 0.446 2.159 -2.202; H 2.195 2.105 -2.380; H 1.229 0.673 -2.736; Cl -1.600 -1.185 0.656"}}, {"species": "ZnHCl", "name": "chlorohydridozinc", "formula": "HClZn", "spin": "singlet", "starts_relaxed": {"by the learned potential": 8, "by DFT, until clearly higher": 3}, "in_PBE0-D3(BJ)": {"bonds_to_the_centre": [{"ligand": "H", "count": 1, "distances_Å": {"Zn–H": 1.502}, "bond_order": 0.66, "relaxed_force_constant_N_per_m": 242, "ligand's_intrinsic_charge_e": -0.43}, {"ligand": "Cl", "count": 1, "distances_Å": {"Zn–Cl": 2.084}, "bond_order": 0.4, "relaxed_force_constant_N_per_m": 253, "ligand's_intrinsic_charge_e": -0.72}], "angles_degrees": {"Cl–Zn–H": [180]}, "centre's_charge_e": {"intrinsic": 1.16, "Bader": 0.89}, "dipole_moment_D": 1.76, "highest_filled_level_eV": -8.93, "orbital_gap_eV": 8.27, "zero_point_energy_kJ_per_mol": 20.2, "entropy_at_298_K_J_per_mol_K": 244, "strongest_harmonic_infrared_bands_[cm⁻¹,km/mol]": [[431, 35], [457, 128], [2034, 70]], "atoms_Å": "Zn 0.000 0.000 0.000; H 1.409 -0.118 0.508; Cl -1.954 0.163 -0.706"}}, {"species": "propene", "name": "propene", "formula": "C3H6", "smiles": "C=CC", "spin": "singlet"}], "run_times": ["search over shapes, conformers and spins, with the learned potential OrbMol-v2, 3 runs (3 to 12 atoms): 12 to 27 s each on 4 vCPUs (AMD EPYC).", "PBE0-D3(BJ) relaxations and vibrations, in the DFT code, 3 runs (3 to 12 atoms): 12 to 161 s each on 4 vCPUs (AMD EPYC).", "single points in four functionals, with PBE0's charges and bond orders, in the DFT code, 4 runs (3 to 12 atoms): 26 to 128 s each on 4 vCPUs (AMD EPYC).", "CCSD(T) in a triple-zeta basis, and MP2 in a quadruple-zeta one, in the DFT code, 2 runs (12 atoms): 75 to 99 s each on 16 vCPUs (AMD EPYC).", "CCSD(T) in a triple-zeta basis, and MP2 in a quadruple-zeta one, in the DFT code (3 atoms): 8 s on 4 vCPUs (AMD EPYC).", "CCSD(T) in a triple-zeta basis, and MP2 in a quadruple-zeta one, in the DFT code (9 atoms): 7 s on 8 vCPUs (AMD EPYC).", "search for the saddle point, with the learned potential OrbMol-v2 (12 atoms): 102 s on 4 vCPUs (AMD EPYC).", "PBE0-D3(BJ) saddle search and vibrations, in the DFT code (12 atoms): 343 s on 4 vCPUs (AMD EPYC)."]}